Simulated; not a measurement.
{"molecule": "TaF5(SMe2)", "what": "How (dimethyl sulfide)pentafluorotantalum ionises, takes up an electron and breaks into ions, in the gas", "formula": "C2H6F5STa", "ligands": {"SMe2": "dimethyl sulfide"}, "about": "Each species is calculated as one molecule in vacuum, in its lowest form found. Molecules are chosen to fill series, and some have never been made.", "series": ["The ions of TaF5L (L neutral), in the gas", "Ions by the loss of F from TaF5L (L neutral), in the gas", "Ions by the loss of L from TaF5L (L neutral), in the gas"], "method": {"program": "PySCF 2.15.1, with density fitting. Our own code converges most of its orbitals, by direct minimisation, moves the atoms, and does some of its sums in a faster order.", "structures": "Relaxed in ωB97X-D3(BJ) and def2-TZVP (def2-SVP on C and H past 12 atoms), with core potentials beyond Kr, and with diffuse s and p functions for an anion. Differences of its forces gave the harmonic vibrations. Hirshfeld's charges and spins rest on spherical, spin-restricted Hartree–Fock atoms in their ground configurations, with fractional fillings.", "search": "A neutral's shapes, conformers and spins were searched with the learned potential OrbMol-v2, and then with DFT. Each ion was relaxed in its likely spins, first in def2-SVP, from the neutral's structure, from forms that the potential proposed and, with up to 8 atoms, from stretched and bent ones. It's the lowest form that any start reached, even if its bonds changed. Other isomers weren't searched for, and may lie lower. DFT then also relaxed TaF5(SMe2)⁻ and TaF4(SMe2)⁻ from the potential's forms with an S–C bond of the dimethyl sulfide broken. No neutral had such a start, so an affinity to one of those forms includes the energy of its change of bonds. Whatever its spin, such a further form is given only if, with the shared terms, it's over 0.05 eV below the first in ωB97M-V, and below it in another functional too.", "energies": "Differences of single points on those structures, with all electrons and scalar relativity (X2C), in x2c-TZVPPall with diffuse s, p and d functions (on H, x2c-TZVPall with a diffuse s). Each electronic state is the lowest found in ωB97X-D3(BJ), and the other methods start from it. Open shells are unrestricted, and so is a singlet where that was found to lower it. The main method is ωB97M-V, whose VV10 term is added after convergence, and B2GP-PLYP is a double hybrid. Each species has the spin that is lowest in ωB97M-V, unless all three other functionals put another lower. PBE0, and r²SCAN more so, tend to spread a hole or an extra electron too widely, which makes such ions too stable. An anion counts only if it holds its electron, in ωB97M-V and at its own structure, since the energy of one that doesn't depends on the basis.", "shared_terms": "Every method's value includes the same spin–orbit shift, from two-component X2C with Boettger's screening, in a split-valence basis, with 30% exact and 70% non-collinear Slater exchange, whose spin part is scaled where a transition metal's spin would otherwise change. In tests that scaling itself lowered a state by up to 0.14 eV (2% of an ionisation energy), and which states had it isn't recorded. The shift can also miss much of a degenerate level's lowering, which matters most in small radicals of heavy metals. Adiabatic values and thresholds are for 0 K, with the same unscaled zero-point energies. Vertical ones have none. An affinity is positive where the anion lies below the neutral.", "neutrals_whose_search_was_refined_in_PBE0-D3(BJ)_in_dft": ["TaF5(SMe2)", "TaF5", "Me2S"]}, "checks_against_measurements": ["On 24 measured vertical ionisation energies of transition metals' compounds (d⁰ and d¹⁰ halides and oxides, metallocenes and two carbonyls), ωB97M-V is off by a mean of 0.22 eV (2.3%), which passes the limit of 5% that was set beforehand, as do its trends. It had no case like this one, so this counts as unchecked.", "On 23 measured adiabatic ionisation energies of transition metals' compounds (small oxides, carbonyls, Cp compounds and three monofluorides), ωB97M-V is off by a mean of 0.22 eV (2.9%), which passes the limit of 5% that was set beforehand, as do its trends. It had no case like this one, so this counts as unchecked.", "On 36 measured adiabatic electron affinities of transition metals' compounds (mostly oxides and carbonyls, with only two halides), ωB97M-V is off by a mean of 0.20 eV (9.8%), which passes the limit of 12% that was set beforehand, as do its trends. It had no case like this one, so this counts as unchecked.", "On 14 measured vertical detachment energies (two thirds of them of metal halides' closed-shell anions), ωB97M-V is off by a mean of 0.13 eV (2.7%), but that is too few to judge. It gave no value for 1 more. Its mean signed error is -2.0%, and its largest is 0.22 eV. Its differences between related molecules are 17% off, and 5 of the 5 that are clearly not zero have the right sign. The other methods' mean errors are PBE0-D3(BJ) 11.1% on 14, r²SCAN-D4 15.0% on 14, B2GP-PLYP-D3(BJ) 5.4% on 14, CCSD(T) 1.2% on 14.", "On 16 measured thresholds of dissociative ionisation (of halomethanes, three hydrides and three carbonyls), ωB97M-V is off by a mean of 0.25 eV (2.1%), which passes the limit of 3% that was set beforehand, as do its trends. It had no case like this one, so this counts as unchecked.", "Vertical affinities and the other thresholds have no check of their own."], "check_of_the_search": "120 of these molecules, of up to 25 atoms, were drawn at random and calculated again from other starts, with twice the search. Of 63 main-group ones, 59 kept their ionisation energies and adiabatic affinity within 0.05 eV (about 0.5% of an ionisation energy), and in 1 a value changed by over 0.2 eV or only one search found the ion. Of 57 with a transition metal, 54 kept their ionisation energies and adiabatic affinity within 0.05 eV (about 0.5% of an ionisation energy), and in none a value changed by over 0.2 eV or only one search found the ion.", "check_in_a_second_code": "Psi4 1.11 repeated ωB97M-V's single points for 56 small molecules drawn at random, from its own first guess and with no search for the electronic state. Of 99 adiabatic ionisation energies and affinities, 88 agree within 0.02 eV (about 0.2% of an ionisation energy, or 1% of an affinity), and 9 differ by over 0.1 eV. In 8 of those Psi4's total energies are the higher, as they would be if it stopped in a higher state. The median difference is 0.3 meV. ", "doubts": ["Some of these results are doubtful; see the notes after them."], "ionisation": {"vertical_ionisation_energy": {"eV": {"ωB97M-V": 10.61, "PBE0-D3(BJ)": 10.45, "r²SCAN-D4": 10.27, "B2GP-PLYP-D3(BJ)": 10.59}, "agreement": "They agree on its sign, and span 0.34 eV (3% of ωB97M-V's).", "of_which_eV": {"spin–orbit": 0.0}}, "adiabatic_ionisation_energy": {"the_ion_is": "loosely held pieces", "eV": {"ωB97M-V": 9.23, "PBE0-D3(BJ)": 9.07, "r²SCAN-D4": 9.02, "B2GP-PLYP-D3(BJ)": 9.26}, "agreement": "They agree on its sign, and span 0.24 eV (3% of ωB97M-V's).", "of_which_eV": {"zero-point": -0.07, "spin–orbit": -0.01}}, "the_ion's_relaxation_from_the_neutral's_structure_in_ωB97M-V_eV": -1.3, "the_orbital_that_is_emptied_in_ωB97M-V": {"percent_on": {"S 3p": 74, "H 1s": 10, "F 2p": 6}, "rms_radius_Å": 1.7, "without_that_electron_it_is_a": "doublet"}, "notes": ["TaF5(SMe2)⁺ has 1 stretched or broken Ta–S bond (4.53 Å). Without the long bond, its pieces are TaF5 (Hirshfeld charge +0.10) and C2H6S (Hirshfeld charge +0.90).", "A spectrum is unlikely to show the adiabatic value, since that form is so unlike the neutral, and a barrier may lie between them."]}, "attachment": {"adiabatic_electron_affinity": {"eV": {"ωB97M-V": 0.74, "PBE0-D3(BJ)": 0.65, "r²SCAN-D4": 0.57, "B2GP-PLYP-D3(BJ)": 0.59}, "agreement": "They agree on its sign, and span 0.17 eV (23% of ωB97M-V's).", "of_which_eV": {"zero-point": 0.07, "spin–orbit": 0.01}}, "anion's_vertical_detachment_energy": {"eV": {"ωB97M-V": 1.48, "PBE0-D3(BJ)": 1.42, "r²SCAN-D4": 1.28, "B2GP-PLYP-D3(BJ)": 1.31}, "agreement": "They agree on its sign, and span 0.20 eV (14% of ωB97M-V's).", "of_which_eV": {"spin–orbit": 0.04}}, "the_extra_electron's_orbital_in_the_relaxed_anion_in_ωB97M-V": {"percent_on": {"Ta 5d": 68, "F 2p": 17, "beyond the free atoms' filled and partly filled shells": 9}, "rms_radius_Å": 1.6, "without_that_electron_it_is_a": "singlet"}, "notes": ["At the neutral's structure, TaF5(SMe2)⁻ isn't bound in these calculations, so no vertical affinity is given.", "With its dipole of 5.1 D in ωB97M-V, the neutral may hold an electron very weakly at its own structure, farther out than these bases reach."]}, "breaking": {"a_threshold_is": "The least energy that an electron has to bring, for two parts at rest in their lowest forms. An ion can appear later than that, since no barrier or rate of breaking is calculated, and attachment happens only at the molecule's resonances, which aren't calculated either. A negative threshold means that the step gives out energy. To break a bond into neutrals or an ion pair, an electron usually has to excite the molecule first, which can take several eV more than the energy given. Only the breaks that are listed were calculated, and another, such as one within a ligand or the loss of H2 or HX, may need less.", "breaks": [{"parts": [{"species": "TaF4(SMe2)", "name": "(dimethyl sulfide)tetrafluorotantalum", "spins": {"TaF4(SMe2)": "doublet", "TaF4(SMe2)⁺": "singlet", "TaF4(SMe2)⁻": "singlet"}, "in_ωB97M-V_eV": {"adiabatic ionisation energy": 6.42, "adiabatic electron affinity, to TaF4(SMe2)⁻ (rearranged)": 3.34}, "notes": ["TaF4(SMe2)⁻ has 1 stretched or broken C–S bond (2.91 Å) and 1 new Ta–C contact at a bonding distance (2.21 Å).", "In ωB97M-V a singlet form of TaF4(SMe2)⁻ with its dimethyl sulfide whole, in loosely held pieces, lies 1.86 eV higher at 0 K, and gives an affinity of 1.48 eV. In the search's def2-SVP, the lowest form with the neutral's bonds is a triplet 2.7 eV above the lowest of all, and may not be a minimum."]}, {"species": "F", "name": "fluorine atom", "spins": {"F": "doublet", "F⁺": "triplet", "F⁻": "singlet"}, "in_ωB97M-V_eV": {"adiabatic ionisation energy": 17.43, "adiabatic electron affinity": 3.34}}], "thresholds": [{"bond dissociation energy at 0 K": "TaF5(SMe2) → TaF4(SMe2) + F", "eV": {"ωB97M-V": 6.18, "PBE0-D3(BJ)": 6.08, "r²SCAN-D4": 6.32, "B2GP-PLYP-D3(BJ)": 6.26}, "agreement": "They agree on its sign, and span 0.24 eV (4% of ωB97M-V's).", "of_which_eV": {"zero-point": -0.1, "spin–orbit": -0.01}}, {"dissociative ionisation": "e⁻ + TaF5(SMe2) → TaF4(SMe2)⁺ + F + 2 e⁻", "eV": {"ωB97M-V": 12.6, "PBE0-D3(BJ)": 12.38, "r²SCAN-D4": 12.55, "B2GP-PLYP-D3(BJ)": 12.56}, "agreement": "They agree on its sign, and span 0.22 eV (2% of ωB97M-V's).", "of_which_eV": {"zero-point": -0.06, "spin–orbit": -0.03}, "dissociation_energy_of_TaF5(SMe2)⁺_into_these_in_ωB97M-V_eV": 3.37}, {"dissociative ionisation": "e⁻ + TaF5(SMe2) → TaF4(SMe2) + F⁺ + 2 e⁻", "eV": {"ωB97M-V": 23.61, "PBE0-D3(BJ)": 23.51, "r²SCAN-D4": 23.85, "B2GP-PLYP-D3(BJ)": 23.63}, "agreement": "They agree on its sign, and span 0.34 eV (1% of ωB97M-V's).", "of_which_eV": {"zero-point": -0.1, "spin–orbit": -0.01}, "dissociation_energy_of_TaF5(SMe2)⁺_into_these_in_ωB97M-V_eV": 14.39}, {"dissociative attachment": "e⁻ + TaF5(SMe2) → TaF4(SMe2)⁻ (rearranged) + F", "eV": {"ωB97M-V": 2.84, "PBE0-D3(BJ)": 2.81, "r²SCAN-D4": 2.93, "B2GP-PLYP-D3(BJ)": 2.82}, "agreement": "They agree on its sign, and span 0.12 eV (4% of ωB97M-V's).", "of_which_eV": {"zero-point": -0.2, "spin–orbit": 0.02}, "dissociation_energy_of_TaF5(SMe2)⁻_into_these_in_ωB97M-V_eV": 3.58}, {"dissociative attachment": "e⁻ + TaF5(SMe2) → TaF4(SMe2) + F⁻", "eV": {"ωB97M-V": 2.85, "PBE0-D3(BJ)": 2.86, "r²SCAN-D4": 3.04, "B2GP-PLYP-D3(BJ)": 2.91}, "agreement": "They agree on its sign, and span 0.19 eV (7% of ωB97M-V's).", "of_which_eV": {"zero-point": -0.1, "spin–orbit": -0.01}, "dissociation_energy_of_TaF5(SMe2)⁻_into_these_in_ωB97M-V_eV": 3.59}, {"ion pair": "e⁻ + TaF5(SMe2) → TaF4(SMe2)⁺ + F⁻ + e⁻", "eV": {"ωB97M-V": 9.26, "PBE0-D3(BJ)": 9.16, "r²SCAN-D4": 9.27, "B2GP-PLYP-D3(BJ)": 9.21}, "agreement": "They agree on its sign, and span 0.11 eV (1% of ωB97M-V's).", "of_which_eV": {"zero-point": -0.06, "spin–orbit": -0.02}}]}, {"parts": [{"species": "TaF5", "name": "tantalum pentafluoride", "spins": {"TaF5": "singlet", "TaF5⁺": "doublet", "TaF5⁻": "doublet"}, "in_ωB97M-V_eV": {"adiabatic ionisation energy": 13.36, "adiabatic electron affinity": 1.2}}, {"species": "Me2S", "name": "dimethyl sulfide", "spins": {"Me2S": "singlet", "Me2S⁺": "doublet"}, "in_ωB97M-V_eV": {"adiabatic ionisation energy": 8.57}, "notes": ["No form of Me2S⁻ was found that holds its electron and lies less than 1 eV above Me2S, in ωB97X-D3(BJ) and without zero-point energy."]}], "thresholds": [{"bond dissociation energy at 0 K": "TaF5(SMe2) → TaF5 + Me2S", "eV": {"ωB97M-V": 1.0, "PBE0-D3(BJ)": 0.97, "r²SCAN-D4": 0.99, "B2GP-PLYP-D3(BJ)": 1.09}, "agreement": "They agree on its sign, and span 0.12 eV (12% of ωB97M-V's).", "of_which_eV": {"zero-point": -0.07, "spin–orbit": -0.02}}, {"dissociative ionisation": "e⁻ + TaF5(SMe2) → TaF5⁺ + Me2S + 2 e⁻", "eV": {"ωB97M-V": 14.36, "PBE0-D3(BJ)": 14.23, "r²SCAN-D4": 14.32, "B2GP-PLYP-D3(BJ)": 14.47}, "agreement": "They agree on its sign, and span 0.24 eV (2% of ωB97M-V's).", "of_which_eV": {"zero-point": -0.1, "spin–orbit": -0.05}, "dissociation_energy_of_TaF5(SMe2)⁺_into_these_in_ωB97M-V_eV": 5.13}, {"dissociative ionisation": "e⁻ + TaF5(SMe2) → TaF5 + Me2S⁺ + 2 e⁻", "eV": {"ωB97M-V": 9.57, "PBE0-D3(BJ)": 9.41, "r²SCAN-D4": 9.37, "B2GP-PLYP-D3(BJ)": 9.61}, "agreement": "They agree on its sign, and span 0.24 eV (3% of ωB97M-V's).", "of_which_eV": {"zero-point": -0.11, "spin–orbit": -0.02}, "dissociation_energy_of_TaF5(SMe2)⁺_into_these_in_ωB97M-V_eV": 0.34}, {"dissociative attachment": "e⁻ + TaF5(SMe2) → TaF5⁻ + Me2S", "eV": {"ωB97M-V": -0.2, "PBE0-D3(BJ)": -0.14, "r²SCAN-D4": -0.04, "B2GP-PLYP-D3(BJ)": -0.02}, "agreement": "They leave its sign open, as one is within 0.05 eV of zero, and span 0.18 eV (90% of ωB97M-V's).", "of_which_eV": {"zero-point": -0.12, "spin–orbit": 0.0}, "dissociation_energy_of_TaF5(SMe2)⁻_into_these_in_ωB97M-V_eV": 0.54}, {"ion pair": "e⁻ + TaF5(SMe2) → TaF5⁻ + Me2S⁺ + e⁻", "eV": {"ωB97M-V": 8.37, "PBE0-D3(BJ)": 8.3, "r²SCAN-D4": 8.34, "B2GP-PLYP-D3(BJ)": 8.5}, "agreement": "They agree on its sign, and span 0.20 eV (2% of ωB97M-V's).", "of_which_eV": {"zero-point": -0.16, "spin–orbit": 0.0}}]}], "notes": ["In ωB97M-V the lowest dissociative ionisation here is e⁻ + TaF5(SMe2) → TaF5 + Me2S⁺ + 2 e⁻, at 9.57 eV. It's the lowest in the other methods too.", "In ωB97M-V the lowest dissociative attachment here is e⁻ + TaF5(SMe2) → TaF5⁻ + Me2S, at -0.20 eV. It's the lowest in the other methods too."]}, "structures": [{"species": "TaF5(SMe2)", "spin": "singlet", "in_ωB97X-D3(BJ)": {"parts": [{"part": "Ta", "count": 1, "Hirshfeld_charge_e": 0.84}, {"part": "F", "count": 1, "distances_Å": {"Ta–F": 1.859}, "Hirshfeld_charge_e": -0.2}, {"part": "F", "count": 3, "distances_Å": {"Ta–F": 1.898}, "Hirshfeld_charge_e": -0.24}, {"part": "F", "count": 1, "distances_Å": {"Ta–F": 1.88}, "Hirshfeld_charge_e": -0.23}, {"part": "SMe2", "count": 1, "distances_Å": {"Ta–S": 2.675}, "Hirshfeld_charge_e": 0.31}], "angles_degrees": {"F–Ta–F": [89, 97, 98, 99, 162, 165], "F–Ta–S": [81, 84, 178]}, "zero_point_energy_eV": 2.452, "atoms_Å": "Ta 0.000 0.000 0.000; F 1.296 -1.332 0.019; F 0.275 0.543 -1.798; F 1.063 1.456 0.563; F -0.610 -0.194 1.768; F -1.477 -1.024 -0.581; C -0.883 3.322 -0.773; S -1.831 1.947 -0.115; C -2.799 1.485 -1.553; H -0.309 2.998 -1.652; H -0.194 3.647 0.016; H -1.570 4.140 -1.031; H -3.474 2.312 -1.813; H -3.384 0.597 -1.279; H -2.134 1.241 -2.393"}}, {"species": "TaF5(SMe2)⁺", "spin": "doublet", "⟨S²⟩_in_ωB97M-V": 0.75, "starts_relaxed": {"by the learned potential": 20, "by DFT": 3}, "in_ωB97X-D3(BJ)": {"parts": [{"part": "Ta", "count": 1, "Hirshfeld_charge_e": 1.07, "Hirshfeld_spin": 0.0}, {"part": "F", "count": 4, "distances_Å": {"Ta–F": 1.84}, "Hirshfeld_charge_e": -0.17, "Hirshfeld_spin": 0.0}, {"part": "F", "count": 1, "distances_Å": {"Ta–F": 1.947}, "Hirshfeld_charge_e": -0.25, "Hirshfeld_spin": 0.03}, {"part": "SMe2", "count": 1, "distances_Å": {"Ta–S": 4.531}, "Hirshfeld_charge_e": 0.9, "Hirshfeld_spin": 0.97}], "angles_degrees": {"F–Ta–F": [87, 88, 93, 120, 179], "F–Ta–S": [15, 78, 82, 103, 164]}, "zero_point_energy_eV": 2.378, "atoms_Å": "Ta 0.000 0.000 0.000; F 0.526 -0.495 -1.692; F -1.060 1.412 -0.821; F 0.908 1.336 0.887; F 1.000 -1.329 0.808; F -1.578 -0.656 0.691; C -1.618 4.400 -1.521; S -2.887 3.397 -0.809; C -3.566 2.560 -2.209; H -0.898 3.741 -2.031; H -1.131 4.957 -0.709; H -2.076 5.092 -2.246; H -4.010 3.308 -2.886; H -4.335 1.865 -1.846; H -2.756 2.019 -2.723"}}, {"species": "TaF5(SMe2)⁻", "spin": "doublet", "⟨S²⟩_in_ωB97M-V": 0.75, "starts_relaxed": {"by the learned potential": 20, "by DFT": 4}, "in_ωB97X-D3(BJ)": {"parts": [{"part": "Ta", "count": 1, "Hirshfeld_charge_e": 0.51, "Hirshfeld_spin": 0.72}, {"part": "F", "count": 1, "distances_Å": {"Ta–F": 1.952}, "Hirshfeld_charge_e": -0.33, "Hirshfeld_spin": 0.04}, {"part": "F", "count": 1, "distances_Å": {"Ta–F": 1.946}, "Hirshfeld_charge_e": -0.28, "Hirshfeld_spin": 0.0}, {"part": "F", "count": 2, "distances_Å": {"Ta–F": 2.005}, "Hirshfeld_charge_e": -0.36, "Hirshfeld_spin": 0.06}, {"part": "F", "count": 1, "distances_Å": {"Ta–F": 1.922}, "Hirshfeld_charge_e": -0.29, "Hirshfeld_spin": 0.0}, {"part": "SMe2", "count": 1, "distances_Å": {"Ta–S": 2.578}, "Hirshfeld_charge_e": 0.11, "Hirshfeld_spin": 0.11}], "angles_degrees": {"F–Ta–F": [89, 90, 91, 98, 99, 163, 177], "F–Ta–S": [80, 83, 89, 90, 178]}, "zero_point_energy_eV": 2.381, "atoms_Å": "Ta 0.000 0.000 0.000; F 1.364 -1.396 -0.025; F 0.196 0.610 -1.838; F 1.380 1.349 0.544; F -0.592 -0.196 1.818; F -1.376 -1.315 -0.632; C -0.886 3.290 -0.679; S -1.777 1.867 -0.034; C -2.791 1.464 -1.463; H -0.372 2.999 -1.605; H -0.127 3.546 0.072; H -1.569 4.137 -0.847; H -3.527 2.259 -1.657; H -3.295 0.518 -1.228; H -2.137 1.303 -2.331"}}], "notes_on_the_results": {"doubts": ["The methods disagree on the form of TaF5(SMe2)⁻: another is lower in PBE0-D3(BJ), r²SCAN-D4 and B2GP-PLYP-D3(BJ), by up to 0.39 eV."]}, "run_times": ["ωB97X-D3(BJ) relaxations of a neutral species, with its vibrations, and its single points in four functionals and with spin–orbit coupling, and its ions at that structure, its Hartree–Fock orbitals and its dipole in small fields, in PySCF, 3 runs (6 to 15 atoms): 746 to 1,721 s each on 8 vCPUs (AMD EPYC).", "search over the ions' shapes, conformers and spins, with the learned potential OrbMol-v2, 4 runs (6 to 15 atoms): 24 to 112 s each on 4 vCPUs (AMD EPYC).", "ωB97X-D3(BJ) relaxations of a cation, with its vibrations, and its single points in four functionals and with spin–orbit coupling, in PySCF, 3 runs (6 to 15 atoms): 630 to 1,871 s each on 8 vCPUs (AMD EPYC, Intel Xeon).", "ωB97X-D3(BJ) relaxations of an anion, with its vibrations, and its single points in four functionals and with spin–orbit coupling, in PySCF, 5 runs (6 to 15 atoms): 844 to 2,920 s each on 8 vCPUs (AMD EPYC, Intel Xeon).", "search over shapes, conformers and spins, with the learned potential OrbMol-v2 (14 atoms): 61 s on 4 vCPUs (AMD EPYC).", "ωB97X-D3(BJ) relaxations of a neutral species, with its vibrations, and its single points in four functionals and with spin–orbit coupling, and its ions at that structure, its Hartree–Fock orbitals and its dipole in small fields, in PySCF, 2 runs (1 to 9 atoms): 14 to 157 s each on 4 vCPUs (AMD EPYC).", "ωB97X-D3(BJ) relaxations of a cation, with its vibrations, and its single points in four functionals and with spin–orbit coupling, in PySCF, 2 runs (1 to 9 atoms): 10 to 149 s each on 4 vCPUs (AMD EPYC).", "ωB97X-D3(BJ) relaxations of an anion, with its vibrations, and its single points in four functionals and with spin–orbit coupling, in PySCF (1 atoms): 13 s on 4 vCPUs (AMD EPYC).", "ωB97X-D3(BJ) relaxations of an anion, in PySCF (9 atoms): 109 s on 4 vCPUs (AMD EPYC)."]}